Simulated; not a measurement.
{"formula": "Hf4ZnPN2", "space_group": "P-6m2", "property": "relaxed structure and formation energy", "method": {"name": "r²SCAN", "program": "dft", "known_error": "On compounds other than oxides and halides in our tests, it missed measured formation enthalpies by 0.06 eV per atom and volumes by 1.6% on average. Its competing phases and elements may have used any of our builds. Put on one zero, their energies agreed within 0.13 meV per atom in nine of ten, but about one magnetic run in fifty ended in another state."}, "notes": ["A learned potential took the relaxation's first steps, and DFT finished it. No distortion of lower symmetry was looked for, except any that an order of spins or orbitals brings, so the crystal may be unstable against one.", "The values with spin–orbit coupling rest on a further run, with no atom moved. All the others leave it out.", "The hull is built from a list of measured and predicted phases of these elements, in the same method. Most of those were relaxed by a learned potential and then loosely by DFT, which in a few left the potential's cell as it was.", "In our tests the cohesive energies of 22 transition metals missed by 0.4 eV per atom on average, and a compound carries its elements' errors in proportion.", "The states at the Fermi level are averaged over about 0.1 eV.", "A label such as Hf1 counts that element's sites, in the structure's order.", "The formation energy is relative to hcp Hf, hcp Zn, black P (measured enthalpies usually start from red P or else from white P, which lies higher) and N₂ molecules.", "Our list of phases has no other structure of this formula, so none was compared."], "values": {"formation_energy_eV_per_atom": -1.293, "energy_above_hull_meV_per_atom": 124, "cohesive_energy_eV_per_atom": 6.28, "band_gap_eV": 0.0, "states_at_fermi_level_per_eV_per_atom": 0.22, "unenhanced_sommerfeld_coefficient_mJ_per_K2_per_mol_of_atoms": 0.51, "density_g_per_cm3": 11.56, "volume_Å3_per_atom": 15.06, "magnetic_order": "none", "formation_energy_with_spin_orbit_eV_per_atom": -1.291, "band_gap_with_spin_orbit_eV": 0.0, "states_at_fermi_level_with_spin_orbit_per_eV_per_atom": 0.22, "dimensions_of_bonding": 3, "is_polar": false, "nearest_neighbours_Å": {"Hf–N": 2.24, "Hf–P": 2.6, "Hf–Zn": 2.9}, "neighbours": {"Hf1": "3 N at 2.28 Å, 3 P at 2.60 Å and 10 Hf (3 at 3.10, 6 at 3.30 and 1 at 3.53 Å) [HfN₃P₃ octahedron, angles 79 to 94°]", "Hf2": "3 N at 2.24 Å, 3 Zn at 2.90 Å and 9 Hf (3 at 3.10 and 6 at 3.30 Å)", "Zn": "6 Hf at 2.90 Å and 6 Zn at 3.30 Å [anticuboctahedron]", "P": "6 Hf at 2.60 Å", "N": "6 Hf (3 at 2.24 and 3 at 2.28 Å)"}, "lowest_mixture_of_other_formulas": [{"formula": "HfN", "space_group": "P6_3/mmc", "share_of_atoms": 0.333, "formation_energy_eV_per_atom": -1.918, "structure_is_from": "OQMD"}, {"formula": "Hf3Zn3N", "space_group": "Fd-3m", "share_of_atoms": 0.292, "formation_energy_eV_per_atom": -0.796, "structure_is_from": "the Materials Project"}, {"formula": "Hf3PN", "space_group": "Cmcm", "share_of_atoms": 0.208, "formation_energy_eV_per_atom": -1.467, "structure_is_from": "Alexandria"}, {"formula": "HfP", "space_group": "P6_3/mmc", "share_of_atoms": 0.167, "formation_energy_eV_per_atom": -1.437, "structure_is_from": "the Materials Project"}], "energy_above_that_mixture_meV_per_atom": 124}, "structure": {"cell": {"a": 3.295, "c": 12.81}, "sites": [["Hf", "2g", 0, 0, 0.3621], ["Hf", "2h", "1/3", "2/3", 0.1705], ["Zn", "1a", 0, 0, 0], ["P", "1d", "1/3", "2/3", 0.5], ["N", "2i", "2/3", "1/3", 0.2634]], "relaxed_in": "r²SCAN", "before_relaxation": {"source": "a calculated one from the Open Quantum Materials Database", "space_group": "P-6m2", "cell": {"a": 3.295, "c": 12.855}, "sites": [["Hf", "2g", 0, 0, 0.3616], ["Hf", "2h", "1/3", "2/3", 0.1705], ["Zn", "1a", 0, 0, 0], ["P", "1d", "1/3", "2/3", 0.5], ["N", "2i", "2/3", "1/3", 0.2623]]}}, "notes_on_the_results": {"notes": ["Through its 3 P and 3 N, Hf1 shares a face with 1 Hf, edges with 9 Hf, and corners with 9 Hf (Hf–N/P–Hf 137 to 178°). Through its 3 N, Hf2 shares edges with 3 Hf, and corners with 9 Hf (Hf–N–Hf 95 to 178°). That count leaves out Zn.", "The HfN in the mixture lies 39 meV per atom below a measured form, which is in space group Fm-3m (COD 1539063).", "No lower state came from starting with parallel spins."]}, "run_times": {"relaxation_and_ground_state": ["The learned potential PET-MAD, first guess at the structure, which DFT may not use (8 atoms): 17 s on 4 vCPUs (AMD EPYC).", "r²SCAN single point, 5 runs (8 atoms): from 12 s (98 k-points, spin-polarised) to 39 s (900 k-points) on 4 vCPUs (Intel Xeon), summing to 1.9 min.", "r²SCAN relaxation (8 atoms, 363 k-points, 7 steps): 42 s on 4 vCPUs (Intel Xeon).", "r²SCAN relaxation (8 atoms, 900 k-points, 4 steps): 25 s on 16 vCPUs (Intel Xeon).", "r²SCAN single point with band energies (8 atoms, 432 k-points, bands at 150 k-points): 36 s on 4 vCPUs (Intel Xeon).", "r²SCAN single point with density of states (8 atoms, 243 k-points, 1,944-point k-mesh for the density of states): 38 s on 4 vCPUs (Intel Xeon).", "r²SCAN+SOC single point with density of states (8 atoms, 243 k-points, 1,944-point k-mesh for the density of states): 46 s on 16 vCPUs (Intel Xeon).", "Together these used 35 vCPU-minutes."]}}